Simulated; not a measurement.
{"formula": "Fe2MnSb", "space_group": "Fm-3m", "property": "plasma frequency and Fermi velocity", "method": {"name": "r²SCAN", "program": "The DFT code and BoltzTraP2 26.3.1", "known_error": "In our tests on 28 metals, its plasma frequencies missed the measured ones by 13% in the median and were mostly too high, most of all in the magnets Fe and FeSn, at 1.7 and 2.6 times the measured."}, "notes": ["BoltzTraP2 interpolated the bands from 432 irreducible k-points. The sums over the Fermi surface are at 300 K, without spin–orbit coupling, averaged over magnetic domains. The plasma frequency is Drude's, unscreened. All electrons are taken to have one mean free path λ, which isn't calculated. Correlations that make electrons heavier are left out.", "These are the figures of the magnetic order that is given, and can change much with that order.", "The remaining notes are on the crystal's structure and ground state.", "r²SCAN puts the magnetic metals Cr, Fe and Co too low in energy beside many of their compounds, so one that has been made can seem unstable, most of all where that element is among its competing phases.", "A non-collinear magnetic order, of which none was calculated, may be lower.", "r²SCAN can give a metal moments that are too large, or that the real one lacks, and can choose the wrong order."], "caution": "The crystal's structure or ground state is in some doubt; see the notes after the results.", "structure": {"cell": {"a": 6.064}, "sites": [["Fe", "8c", 0.25, 0.25, 0.25], ["Mn", "4a", 0, 0, 0], ["Sb", "4b", 0.5, 0.5, 0.5]], "relaxed_in": "r²SCAN", "starting_structure": "a calculated one from the Alexandria database"}, "values": {"plasma_frequency_eV": 3.56, "rms_fermi_velocity_1e5_m_per_s": 3.18, "resistivity_times_mean_free_path_1e-16_ohm_m2": 13.4}, "ground_state": {"method": "r²SCAN", "program": "dft", "energy_above_hull_meV_per_atom": 282, "magnetic_order": "antiferromagnetic"}, "notes_on_the_results": {"notes": ["On their own k-mesh, these sums have 0.67 states per eV and atom at the Fermi level.", "The remaining notes are on the crystal's structure and ground state.", "In its magnetic order, a distortion strains the crystal by up to 1.3% and shifts atoms by up to 0.07 Å, which is averaged out in the structure that is given."]}, "run_times": {"this_property": ["r²SCAN single point with band energies, 5 runs (8 atoms, 768 k-points, spin-polarised): from 16 s (bands at 180 k-points) to 53 s (bands at 320 k-points) on 16 vCPUs, summing to 2.4 min.", "BoltzTraP2, band interpolation and Boltzmann transport, 3 runs (8 atoms, 10 bands): from 6 s (75 irreducible k-points) to 9 s (432 irreducible k-points) on 4 vCPUs (AMD EPYC), summing to 22 s.", "Together these used 40 vCPU-minutes."]}}